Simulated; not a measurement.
{"formula": "BaNiTiS3", "space_group": "Cmcm", "property": "plasma frequency and Fermi velocity", "method": {"name": "r²SCAN", "program": "The DFT code and BoltzTraP2 26.3.1", "known_error": "In our tests on 28 metals, its plasma frequencies missed the measured ones by 13% in the median and were mostly too high, most of all in the magnets Fe and FeSn, at 1.7 and 2.6 times the measured."}, "notes": ["BoltzTraP2 interpolated the bands from 7761 irreducible k-points. The sums over the Fermi surface are at 300 K, without spin–orbit coupling. The plasma frequency is Drude's, unscreened. All electrons are taken to have one mean free path λ, which isn't calculated. Correlations that make electrons heavier are left out.", "These are the figures of the magnetic order that is given, and can change much with that order."], "caution": "Some of these results are doubtful; see the notes after them.", "values": {"plasma_frequency_eV": 1.18, "rms_fermi_velocity_1e5_m_per_s": 2.07, "resistivity_times_mean_free_path_1e-16_ohm_m2": 80.5, "lowest_plasma_frequency_eV": 0.29, "highest_plasma_frequency_eV": 1.66, "resistivity_times_mean_free_path_along_best_axis_1e-16_ohm_m2": 43.8, "resistivity_times_mean_free_path_along_worst_axis_1e-16_ohm_m2": 691, "spin_polarisation_of_current_percent": 24}, "structure": {"cell": {"a": 3.689, "b": 13.489, "c": 9.383}, "sites": [["Ba", "4c", 0, 0.257, 0.25], ["Ni", "4c", 0, 0.5325, 0.25], ["Ti", "4a", 0, 0, 0], ["S", "4c", 0, 0.9403, 0.25], ["S", "8f", 0, 0.3773, 0.5521]], "relaxed_in": "r²SCAN", "starting_structure": "a calculated one from the Alexandria database"}, "ground_state": {"method": "r²SCAN", "program": "dft", "energy_above_hull_meV_per_atom": 39, "magnetic_order": "ferrimagnetic", "kind_of_order_is_decided_in_this_method": false}, "notes_on_the_results": {"notes": ["The plasma frequency is 1.66 eV along a, 1.17 along c and 0.29 along b, with a root mean square of 1.18.", "The resistivity times λ is 43.8 × 10⁻¹⁶ Ω m² along a, 77.0 along c and 691 along b, with a harmonic mean of 80.5.", "The mean plasma frequency is 0.93 eV for the majority spin and 0.73 eV for the minority spin, which add in squares. In these sums the two spins have 0.19 and 0.05 states per eV and atom, with root-mean-square velocities of 1.83 and 2.84 × 10⁵ m/s. With one relaxation time, the current's spin polarisation is 24%, in favour of the majority spin.", "In this method it has few carriers, whose number rests on a slight overlap of the bands, so these figures are only rough.", "The remaining notes are on the crystal's structure and ground state.", "The magnetic order is undecided, since the lowest states are too close to rank with confidence. DFT often gives a metal weak moments that the real one lacks, so this one's may not be real."]}, "run_times": {"this_property": ["r²SCAN single point with band energies, 25 runs (12 atoms, 432 k-points, spin-polarised): from 20 s (bands at 71 k-points) to 55 s (bands at 705 k-points) on 16 vCPUs (AMD EPYC), summing to 18 min.", "BoltzTraP2, band interpolation and Boltzmann transport, 5 runs (12 atoms): from 3 s (12 bands, 71 irreducible k-points) to 35 s (13 bands, 2,808 irreducible k-points) on 4 vCPUs (AMD EPYC), summing to 55 s.", "BoltzTraP2, band interpolation and Boltzmann transport (12 atoms, 13 bands, 7,761 irreducible k-points): 2.9 min on 32 vCPUs (AMD EPYC).", "Together these used 6.5 vCPU-hours."]}}